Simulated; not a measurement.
{"property": "hyperfine couplings of a paramagnetic defect, as ESR and ENDOR would see them", "host": "monoclinic ZrO₂", "formula": "ZrO2", "defect": "Ga on a site of Zr next to Nb on a site of Zr", "symbol": "Ga_Zr–Nb_Zr", "charge": 1, "spin_S": "1/2", "method": "Every coupling is calculated by DFT, and not measured, in the plane-wave PAW program VASP 6.6.1 (a patched build), with the tensors as in Szász, Hornos, Marsman and Gali (Phys. Rev. B 88, 075202). Each is under its method's name: the screened hybrid HSE06; DD-PBE0, an unscreened hybrid with a share of 1/ε∞ = 0.206 of exact exchange (with ε∞ from r²SCAN in our DFT code); the meta-GGA r²SCAN; or the GGA PBEsol. With less exact exchange a trapped carrier tends to spread further. The cell has 144 sites, on r²SCAN's lattice from our DFT code, with the Γ point alone, a cutoff of 405 eV and the PAW files Ga_d_GW, Nb_sv, O and Zr_sv_GW. The starting structure and the spin came from an earlier search over sites, shapes and spins, in r²SCAN and HSE06 in our DFT code. HSE06 relaxed it at that spin, aiming at forces under 0.05 eV/Å. Each method was then made self-consistent at that one structure and spin, from HSE06's orbitals. The contact term includes VASP's perturbative term for the core's polarisation at Nb and O, which VASP finds with a GGA's potential in every method. It leaves out the frozen core's polarisation at Ga and Zr. The calculation is scalar-relativistic, with no spin–orbit coupling, and so has no g shift and no orbital term. It has no vibrations either. Nuclear spins, moments and abundances are from EasySpin's table, after Stone (IAEA INDC(NDS)-0658 and 0650).", "lab_check": "For nuclei other than transition-metal guests' own, the method passed its check against 73 measured couplings of 45 centres: HSE06's median error in a coupling's size was 7%, with 65 within 30%. DD-PBE0's was 7%, r²SCAN's 10% and PBEsol's 19%. HSE06's median error in 16 measured quadrupole couplings' sizes was 8%, and 58 of 71 centres had the point group of their source's model. Signs weren't checked, and many of the measured values were read from abstracts or from others' tables. Another 8 measured centres have no finished calculation.", "known_error": "In tests in HSE06 on a few centres, the largest coupling of the atom with the most spin changed by up to 7% in a cell twice as large (5 centres, in SiC, AlN, Si₃N₄ and HfO₂), by up to 3% with a higher cutoff and finer grids (9 centres), and by under 1% when relaxed further (10). In the first two of those tests, weaker couplings changed by up to 11% and 6%. All of those were at the Γ point. For five more centres in smaller cells of InGaZnO₄, In₂O₃ and ZnO, three of them at a mean-value point, the higher cutoff and finer grids changed none by over 4%. In narrower gaps the spin reaches further, and the errors are larger: for Se⁺ in Si, in PBEsol, 512 sites on a mesh changed the nearest Si's coupling by about 20%, and a weaker one by over a factor of two. Each PAW file was tested on a few small radicals or free ions, against all-electron X2C in PySCF in the same functional, with the coupling's operator by our own code. Each isotope below has VASP's error in a for the worst test with s-like spin, and for the worst with pure p or d spin, whose a comes from polarisation alone, where there was such a test. Those errors are percentages of the all-electron HSE06 value, and a positive one lies on the side away from zero. With p or d spin, much of r²SCAN's and PBEsol's difference from HSE06 in a is this error in the core's treatment, so b and the atoms' spins compare the functionals more fairly. The field gradients weren't tested in that way. Quadrupole couplings of B, Zn, Ga, Ge and In may be somewhat off. Searching 61 defects again, with three times the random moves, found a lower state at 7 of their 183 stable charges (4%).", "definitions": "Couplings are for H = S·A·I, with the state's whole spin S, and include the sign of the isotope's magnetic moment. The isotropic part a is the contact term. The axial part b is half of the dipolar principal value of largest size, so an axial tensor has a + 2b along its axis and a − b across it. At g = 2, 28.0 MHz splits a line by 1 mT. Vzz is the electric field gradient's principal value of largest size, and η is |Vxx − Vyy|/|Vzz|. In the methods other than HSE06, b and Vzz are from the principal values whose axes lie nearest to HSE06's. An atom's spin is the net spin, in electrons, of all the space that is nearer to it than to any other atom, so a vacancy's is shared among its neighbours. The parts by angular momentum are those within its PAW sphere, which misses much of a diffuse orbital and can take in some of a neighbour's. Places are in Å from the defect's middle. They and the axes are in the Cartesian frame of the primitive cell below. A small v is a vacancy.", "notes": ["The search met a lower state, at this charge or another, in which the host had rearranged further or another defect had formed. That state wasn't taken as a start.", "A small a of Zr is rough, and wasn't used in finding the point group. The couplings were calculated with VASP's fine grid doubled. "], "structure_in_HSE06": {"in_words": "One Ga lies 0.34 Å from a 7-fold site of Zr, with 6 O at 1.91 to 2.15 Å. One Nb lies on a 7-fold site of Zr, with 7 O at 1.93 to 2.31 Å. Those two atoms are 3.74 Å apart.", "atoms_as_element_x_y_z_spin": ["Ga -0.92 -0.09 -1.63 -0.01", "Nb 0.92 0.09 1.63 0.00", "O -2.61 0.80 -1.70 0.02", "O 2.04 1.51 0.97 0.00", "O 0.39 -1.43 0.54 0.00", "O 2.56 -0.96 1.97 0.00", "O 0.18 1.27 -2.63 0.00", "O -1.69 -0.98 -3.27 0.02", "O 0.57 -1.36 -2.24 0.01", "O -0.18 1.00 -0.04 0.00", "O -0.58 1.17 2.55 0.00", "O 1.64 0.76 3.51 0.00", "O -2.00 -1.67 -0.65 0.89", "O -0.20 -1.43 2.97 0.00"]}, "spin_on_all_atoms_by_element": {"HSE06": {"Ga": -0.01, "Nb": 0.0, "O": 1.03, "Zr": -0.03}, "DD-PBE0": {"Ga": -0.01, "Nb": 0.0, "O": 1.03, "Zr": -0.03}, "r²SCAN": {"Ga": -0.01, "Nb": 0.0, "O": 1.04, "Zr": -0.03}, "PBEsol": {"Ga": -0.01, "Nb": 0.0, "O": 1.05, "Zr": -0.04}}, "isotopes": {"⁶⁹Ga": {"I": "3/2", "γ/2π_MHz/T": 10.248, "Q_barn": 0.171, "natural_abundance_percent": 60.108, "tests_on_radicals": {"with s-like spin": {"all_electron_a_in_HSE06_MHz": 1783, "VASP's_error_percent": {"HSE06": -1, "r²SCAN": -3, "PBEsol": 0}}, "with pure p spin": {"all_electron_a_in_HSE06_MHz": -310, "VASP's_error_percent": {"HSE06": 22, "r²SCAN": 31, "PBEsol": 5}}, "VASP's_error_in_b_in_HSE06_percent": -2}}, "⁹³Nb": {"I": "9/2", "γ/2π_MHz/T": 10.452, "Q_barn": -0.32, "natural_abundance_percent": 100.0, "tests_on_radicals": {"with pure d spin": {"all_electron_a_in_HSE06_MHz": -672, "VASP's_error_percent": {"HSE06": -18, "r²SCAN": -32, "PBEsol": -20}}}}, "¹⁷O": {"I": "5/2", "γ/2π_MHz/T": -5.774, "Q_barn": -0.0256, "natural_abundance_percent": 0.038, "tests_on_radicals": {"with s-like spin": {"all_electron_a_in_HSE06_MHz": -275, "VASP's_error_percent": {"HSE06": 3, "r²SCAN": 15, "PBEsol": 6}}, "with pure p spin": {"all_electron_a_in_HSE06_MHz": -58.8, "VASP's_error_percent": {"HSE06": 5, "r²SCAN": 69, "PBEsol": 19}}, "VASP's_error_in_b_in_HSE06_percent": 2}}, "⁹¹Zr": {"I": "5/2", "γ/2π_MHz/T": -3.975, "Q_barn": -0.176, "natural_abundance_percent": 11.22, "tests_on_radicals": {"with pure d spin": {"all_electron_a_in_HSE06_MHz": 241, "VASP's_error_percent": {"HSE06": 16, "r²SCAN": 58}}, "with s-like spin": {"all_electron_a_in_HSE06_MHz": -255, "VASP's_error_percent": {"HSE06": -12, "r²SCAN": -9, "PBEsol": -10}}, "VASP's_error_in_b_in_HSE06_percent": 0}}}, "about_the_shells": "No symmetry was imposed on the runs. The approximate point group has those of the crystal's operations that keep the nearby atoms within 0.07 Å (0.2 Å in a flexible network, if its bonds match), and the main spins and their couplings within 15%, in HSE06 or on a mesh if one was run. Spins and tensors are averaged over it, since the supercell and its k-point often have less symmetry than the defect. Where they split like nuclei by more than that, the group found is too low. A shell is the nuclei of one element that lie about as far from the defect's middle and whose principal values match within about 5% of the largest, by symmetry or by chance. Its values are their mean, and its place, neighbours and axis are those of one of them. Only the defect's own atoms, those with the most spin and the most strongly coupled are given, and none that lies nearly as close to the defect's image in the next cell. The values are for one frozen structure, whose spin can be gathered on fewer atoms than ESR finds. A real centre that hops or tunnels between like distortions shows their average, and one on another of the host's sites may differ.", "approximate_point_group": "C1", "shells": [{"nucleus": "⁶⁹Ga", "count": 1, "role": "the defect's own", "place_Å": "-0.92 -0.09 -1.63", "from_the_nearest_atom_with_the_most_spin_Å": 2.15, "neighbours": "6 O at 1.91 to 2.15 Å", "spin_on_each_atom": {"HSE06": -0.007, "DD-PBE0": -0.007, "r²SCAN": -0.008, "PBEsol": -0.007}, "spin_in_its_sphere_in_HSE06": {"s": -0.003, "p": -0.005, "d": -0.001}, "isotropic_a_MHz": {"HSE06": -43.1, "DD-PBE0": -43.5, "r²SCAN": -45.5, "PBEsol": -50.9}, "axial_b_MHz": {"HSE06": -0.74, "DD-PBE0": -0.72, "r²SCAN": -0.98, "PBEsol": -0.8}, "principal_values_in_HSE06_MHz": [-44.6, -42.7, -42.0], "axis_of_b_in_HSE06": "0.18 0.74 -0.65", "quadrupole_coupling_eQVzz/h_MHz": {"HSE06": 22.2, "DD-PBE0": 21.9, "r²SCAN": 20.5, "PBEsol": 18.2}, "η_in_HSE06": 0.77}, {"nucleus": "⁹³Nb", "count": 1, "role": "the defect's own", "place_Å": "0.92 0.09 1.63", "from_the_nearest_atom_with_the_most_spin_Å": 4.1, "neighbours": "7 O at 1.93 to 2.31 Å", "spin_on_each_atom": {"HSE06": 0.0, "DD-PBE0": -0.001, "r²SCAN": -0.001, "PBEsol": -0.001}, "isotropic_a_MHz": {"HSE06": 0.82, "DD-PBE0": 0.74, "r²SCAN": 0.64, "PBEsol": -0.22}, "core's_part_of_a_in_HSE06_MHz": 0.03, "axial_b_MHz": {"HSE06": 0.34, "DD-PBE0": 0.34, "r²SCAN": 0.34, "PBEsol": 0.29}, "principal_values_in_HSE06_MHz": [1.51, 0.56, 0.38], "axis_of_b_in_HSE06": "0.62 0.51 0.60", "quadrupole_coupling_eQVzz/h_MHz": {"HSE06": -88.4, "DD-PBE0": -88.1, "r²SCAN": -86.0, "PBEsol": -85.9}, "η_in_HSE06": 0.66}, {"nucleus": "¹⁷O", "count": 1, "role": "the one with the most spin in HSE06", "place_Å": "-2.00 -1.67 -0.65", "neighbours": "1 Ga at 2.15 Å and 2 Zr at 2.27 to 2.31 Å", "spin_on_each_atom": {"HSE06": 0.893, "DD-PBE0": 0.872, "r²SCAN": 0.805, "PBEsol": 0.615}, "spin_in_its_sphere_in_HSE06": {"s": 0.013, "p": 0.704}, "isotropic_a_MHz": {"HSE06": -48.9, "DD-PBE0": -45.2, "r²SCAN": -95.7, "PBEsol": -23.7}, "core's_part_of_a_in_HSE06_MHz": 111, "axial_b_MHz": {"HSE06": -130, "DD-PBE0": -127, "r²SCAN": -119, "PBEsol": -88.4}, "principal_values_in_HSE06_MHz": [-308, 81.7, 79.6], "axis_of_b_in_HSE06": "-0.52 0.67 0.54", "quadrupole_coupling_eQVzz/h_MHz": {"HSE06": -14.5, "DD-PBE0": -14.2, "r²SCAN": -12.8, "PBEsol": -8.52}, "η_in_HSE06": 0.26}, {"nucleus": "¹⁷O", "count": 1, "place_Å": "-2.53 -1.02 1.95", "from_the_nearest_atom_with_the_most_spin_Å": 2.73, "neighbours": "3 Zr at 2.04 to 2.20 Å", "spin_on_each_atom": {"HSE06": 0.048, "DD-PBE0": 0.053, "r²SCAN": 0.067, "PBEsol": 0.084}, "spin_in_its_sphere_in_HSE06": {"s": 0.002, "p": 0.044}, "isotropic_a_MHz": {"HSE06": -10.0, "DD-PBE0": -9.71, "r²SCAN": -13.4, "PBEsol": -7.05}, "core's_part_of_a_in_HSE06_MHz": 7.09, "axial_b_MHz": {"HSE06": -8.5, "DD-PBE0": -9.32, "r²SCAN": -11.4, "PBEsol": -13.2}, "principal_values_in_HSE06_MHz": [-27.0, -1.74, -1.35], "axis_of_b_in_HSE06": "-0.20 -0.11 0.97", "quadrupole_coupling_eQVzz/h_MHz": {"HSE06": 1.25, "DD-PBE0": 1.24, "r²SCAN": 1.22, "PBEsol": 1.17}, "η_in_HSE06": 0.96}, {"nucleus": "¹⁷O", "count": 1, "place_Å": "-2.58 -4.34 -1.71", "from_the_nearest_atom_with_the_most_spin_Å": 2.94, "neighbours": "3 Zr at 2.04 to 2.18 Å", "spin_on_each_atom": {"HSE06": 0.022, "DD-PBE0": 0.025, "r²SCAN": 0.032, "PBEsol": 0.042}, "spin_in_its_sphere_in_HSE06": {"s": 0.001, "p": 0.021}, "isotropic_a_MHz": {"HSE06": -3.71, "DD-PBE0": -3.52, "r²SCAN": -5.35, "PBEsol": -2.4}, "core's_part_of_a_in_HSE06_MHz": 3.36, "axial_b_MHz": {"HSE06": -4.15, "DD-PBE0": -4.52, "r²SCAN": -5.58, "PBEsol": -6.71}, "principal_values_in_HSE06_MHz": [-12.0, 0.58, 0.29], "axis_of_b_in_HSE06": "0.45 0.89 0.02", "quadrupole_coupling_eQVzz/h_MHz": {"HSE06": -0.94, "DD-PBE0": -0.95, "r²SCAN": -1.02, "PBEsol": -0.99}, "η_in_HSE06": 0.49}, {"nucleus": "¹⁷O", "count": 1, "place_Å": "-2.61 0.80 -1.70", "from_the_nearest_atom_with_the_most_spin_Å": 2.74, "neighbours": "1 Ga at 1.91 Å and 2 Zr at 2.04 to 2.15 Å", "spin_on_each_atom": {"HSE06": 0.02, "DD-PBE0": 0.024, "r²SCAN": 0.036, "PBEsol": 0.059}, "spin_in_its_sphere_in_HSE06": {"s": 0.001, "p": 0.018}, "isotropic_a_MHz": {"HSE06": -3.94, "DD-PBE0": -4.01, "r²SCAN": -6.25, "PBEsol": -4.11}, "core's_part_of_a_in_HSE06_MHz": 2.98, "axial_b_MHz": {"HSE06": -3.95, "DD-PBE0": -4.52, "r²SCAN": -6.38, "PBEsol": -9.46}, "principal_values_in_HSE06_MHz": [-11.8, 0.1, -0.09], "axis_of_b_in_HSE06": "0.00 0.83 -0.56", "quadrupole_coupling_eQVzz/h_MHz": {"HSE06": -2.48, "DD-PBE0": -2.43, "r²SCAN": -2.17, "PBEsol": -1.91}, "η_in_HSE06": 0.19}, {"nucleus": "⁹¹Zr", "count": 1, "place_Å": "-1.27 -2.50 1.34", "from_the_nearest_atom_with_the_most_spin_Å": 2.27, "neighbours": "7 O at 2.04 to 2.27 Å", "spin_on_each_atom": {"HSE06": -0.013, "DD-PBE0": -0.013, "r²SCAN": -0.014, "PBEsol": -0.012}, "spin_in_its_sphere_in_HSE06": {"s": -0.002, "p": -0.001, "d": -0.009}, "isotropic_a_MHz": {"HSE06": 9.53, "DD-PBE0": 8.99, "r²SCAN": 9.36, "PBEsol": 8.74}, "axial_b_MHz": {"HSE06": 0.62, "DD-PBE0": 0.6, "r²SCAN": 0.64, "PBEsol": 0.43}, "principal_values_in_HSE06_MHz": [10.8, 9.26, 8.55], "axis_of_b_in_HSE06": "0.32 -0.57 0.76", "quadrupole_coupling_eQVzz/h_MHz": {"HSE06": -34.1, "DD-PBE0": -33.9, "r²SCAN": -33.0, "PBEsol": -31.5}, "η_in_HSE06": 0.26}, {"nucleus": "⁹¹Zr", "count": 1, "place_Å": "-3.88 -2.96 -0.95", "from_the_nearest_atom_with_the_most_spin_Å": 2.31, "neighbours": "7 O at 2.04 to 2.31 Å", "spin_on_each_atom": {"HSE06": -0.01, "DD-PBE0": -0.01, "r²SCAN": -0.012, "PBEsol": -0.01}, "spin_in_its_sphere_in_HSE06": {"s": -0.002, "p": -0.001, "d": -0.007}, "isotropic_a_MHz": {"HSE06": 9.19, "DD-PBE0": 9.31, "r²SCAN": 8.79, "PBEsol": 7.58}, "axial_b_MHz": {"HSE06": 0.59, "DD-PBE0": 0.56, "r²SCAN": 0.59, "PBEsol": 0.38}, "principal_values_in_HSE06_MHz": [10.4, 8.87, 8.34], "axis_of_b_in_HSE06": "0.79 0.60 -0.09", "quadrupole_coupling_eQVzz/h_MHz": {"HSE06": -31.0, "DD-PBE0": -30.4, "r²SCAN": -28.3, "PBEsol": -23.9}, "η_in_HSE06": 0.82}], "agreement_between_methods": {"about": "Each is against HSE06. The overlap is 1 − Σ|s − s′|/Σ(|s| + |s′|) over all atoms, and is 1 where their spins are the same. The counts and the mean are over the shells above that have a principal value of 5 MHz or more in HSE06, and the mean is of the changes' sizes, in the principal value whose axis lies nearest to that of HSE06's largest. DD-PBE0 has nearly HSE06's share of exact exchange in this host, so their agreement is little test.", "DD-PBE0": {"overlap_of_the_atoms'_spins": 0.98, "shells_with_the_same_sign_of_a": "7 of 7", "same_strongest_shell": true, "mean_change_in_the_largest_principal_value_percent": 4}, "r²SCAN": {"overlap_of_the_atoms'_spins": 0.91, "shells_with_the_same_sign_of_a": "7 of 7", "same_strongest_shell": true, "mean_change_in_the_largest_principal_value_percent": 22}, "PBEsol": {"overlap_of_the_atoms'_spins": 0.73, "shells_with_the_same_sign_of_a": "7 of 7", "same_strongest_shell": true, "mean_change_in_the_largest_principal_value_percent": 33}}, "host_crystal": {"space_group": "P2_1/c", "primitive_cell_Å": ["5.1534 0.0000 -0.0098", "0.0000 5.2249 0.0000", "-0.8617 0.0000 5.2606"], "supercell_matrix": [[-1, -2, -1], [1, -2, 1], [-2, 1, 1]], "nearest_image_Å": 12.5}, "run_times": ["a rough start in PBEsol or PBEsol+U, an HSE06 relaxation, and the couplings in HSE06 and then in the three other methods, in VASP (144 atoms): 10,104 s on 16 vCPUs (AMD EPYC)."]}